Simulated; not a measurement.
{"formula": "C16H18Cl2N2Pd", "space_group": "P-1", "property": "spin–orbit splittings at the band edges", "method": {"name": "r²SCAN with spin–orbit coupling", "program": "dft", "known_error": "In our tests on 11 semiconductors with no atom heavier than tellurium, r²SCAN's split-off energies were typically 5% under the measured ones (in Carrier and Wei, arXiv:cond-mat/0403409), while its gaps are usually too narrow, and its spin splittings have had only one test against measurement (Sakano et al., arXiv:1205.3005)."}, "notes": ["The bands, and so the gap, were made self-consistent with spin–orbit coupling, with no atom moved.", "The crystal has an inversion, which with time reversal keeps every level twofold, so no band's spins are split.", "Coordinates of k are in the reciprocal axes of the conventional cell.", "The remaining notes are on the crystal's structure and ground state.", "In a crystal of molecules, the gap in r²SCAN+rVV10 was typically 35 to 45% narrower than by G₀W₀ in our tests."], "structure": {"cell": {"a": 8.554, "b": 9.391, "c": 10.313, "alpha": 75.46, "beta": 77.09, "gamma": 82.33}, "sites": [["N", "2i", 0.188, 0.1299, 0.3586], ["N", "2i", 0.3126, 0.1371, 0.5646], ["H", "2i", 0.0419, 0.0216, 0.2886], ["H", "2i", 0.0798, 0.6115, 0.6972], ["H", "2i", 0.0676, 0.2054, 0.1947], ["H", "2i", 0.1185, 0.3937, 0.8841], ["H", "2i", 0.0924, 0.9366, 0.0843], ["H", "2i", 0.1313, 0.1126, -0.0236], ["H", "2i", 0.1184, 0.7336, 0.969], ["H", "2i", 0.2732, 0.96, -0.0377], ["H", "2i", 0.2547, 0.5056, 0.4514], ["H", "2i", 0.3212, 0.9459, 0.1949], ["H", "2i", 0.3311, 0.264, 0.0231], ["H", "2i", 0.3806, 0.5006, 0.6465], ["H", "2i", 0.3891, 0.6516, 0.0181], ["H", "2i", 0.4159, 0.0247, 0.7261], ["H", "2i", 0.4278, 0.4358, 0.2076], ["H", "2i", 0.4746, 0.2539, 0.782], ["H", "2i", 0.4483, 0.1834, 0.1482], ["H", "2i", 0.4801, 0.1188, -0.0029], ["Pd", "2i", 0.2513, 0.9637, 0.509], ["C", "2i", 0.0013, 0.5699, 0.136], ["C", "2i", 0.022, 0.4477, 0.2411], ["C", "2i", 0.1291, 0.1043, 0.2453], ["C", "2i", 0.1331, 0.6421, 0.0546], ["C", "2i", 0.1859, 1.0119, 0.0349], ["C", "2i", 0.1763, 0.3982, 0.2656], ["C", "2i", 0.2066, 0.2614, 0.3684], ["C", "2i", 0.2638, 0.0478, 0.1405], ["C", "2i", 0.272, 0.2696, 0.4848], ["C", "2i", 0.2932, 0.4013, 0.5136], ["C", "2i", 0.2863, 0.5953, 0.0815], ["C", "2i", 0.3081, 0.4748, 0.1877], ["C", "2i", 0.3642, 0.3978, 0.623], ["C", "2i", 0.3839, 0.1336, 0.668], ["C", "2i", 0.3879, 0.1598, 0.074], ["C", "2i", 0.4134, 0.2622, 0.699], ["Cl", "2i", 0.1684, 0.7803, 0.4341], ["Cl", "2i", 0.3283, 0.7893, 0.6913]], "relaxed_in": "r²SCAN+rVV10", "starting_structure": "a measured one from the Crystallography Open Database"}, "values": {"r²SCAN_gap_without_the_coupling_eV": 2.36, "r²SCAN_gap_with_the_coupling_eV": 2.31, "valence_top_at": "zone-boundary point k = (0, 0, 0.5)", "conduction_bottom_at": "zone-boundary point k = (0, 0, 0.5)", "valence_spin_splitting_meV": 0, "valence_spin_splitting_coefficient_α_eV_Å": 0, "conduction_spin_splitting_meV": 0, "conduction_spin_splitting_coefficient_α_eV_Å": 0}, "ground_state": {"method": "r²SCAN+rVV10", "program": "dft", "energy_above_hull_meV_per_atom": 185, "magnetic_order": "none"}, "notes_on_the_results": {"notes": ["Without the coupling, neither edge is a threefold level that lies clear of the other bands, so no split-off energy is given.", "The remaining notes are on the crystal's structure and ground state.", "Its volume ends 7% smaller and its cell's c ends 6% shorter than in the measured structure from which it began. The calculation leaves out thermal and zero-point expansion."]}, "run_times": {"this_property": ["r²SCAN single point, 2 runs (78 atoms): 14 s (18 k-points) and 23 s (60 k-points) on 16 vCPUs.", "r²SCAN single point with band energies, 3 runs (78 atoms, 18 k-points): from 14 s (bands at 15 k-points) to 37 s (bands at 95 k-points) on 16 vCPUs, summing to 71 s.", "r²SCAN+SOC single point with band energies (78 atoms, 18 k-points, with a search for the band edges over many further k-points): 51 s on 16 vCPUs (Intel Xeon).", "Together these used 42 vCPU-minutes."]}}